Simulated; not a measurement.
{"formula": "AgCuHgSnS4", "space_group": "I-4", "property": "surface energy and work function", "of": {"face": "(1 0 1)", "terminations": ["S, with Cu at 0.52 Å beneath it as cut", "Hg, with S at 0.56 Å beneath it as cut"]}, "method": {"name": "r²SCAN on a slab", "program": "dft", "known_error": "In our r²SCAN tests, work functions were 0.2 eV too low on average and up to 0.7 (37 faces of 16 crystals), and five elements' mean surface energies within 21% of measurement; compounds' are untested."}, "notes": ["The surface stress is rough: in our test on one face of a metal, it went from 0.8 to 1.9 N/m with the mesh and the thickness.", "The cut breaks 5.6 Hg–S (2.59 Å), 2.8 Ag–S (2.55 Å) and 2.8 Cu–S (2.29 Å) bonds per nm², for the two new faces together.", "The slab's two sides differ, so its energy and stress are their means, and any pair of numbers is in the order of the terminations.", "The slab is bare and stoichiometric. A learned potential (PET-OMat) chose its cut and starting positions, from which r²SCAN relaxed it, with its middle held. A reconstruction may have been missed, and no other thickness was tried.", "The values leave out spin–orbit coupling.", "The remaining notes are on the crystal's structure and ground state.", "r²SCAN puts Cu's and Ag's filled d levels too high, so such a compound's gap is typically 0.6 to 1.1 eV too narrow, and can close."], "caution": "Some of these results are doubtful; see the notes after them.", "structure": {"cell": {"a": 5.737, "c": 11.142}, "sites": [["Ag", "2a", 0, 0, 0], ["Cu", "2b", 0, 0, 0.5], ["Hg", "2c", 0, 0.5, 0.25], ["Sn", "2d", 0, 0.5, 0.75], ["S", "8g", 0.2199, 0.2426, 0.6176]], "relaxed_in": "r²SCAN", "starting_structure": "a calculated one from the Open Quantum Materials Database", "slab": {"atoms": 48, "thickness_A": 15.3, "surface_cell": {"a": 6.89, "b": 10.65, "gamma": 78.5}}}, "values": {"mean_surface_energy_J_per_m2": 0.47, "work_function_eV": [6.25, 5.15], "mean_tensile_surface_stress_averaged_over_directions_N_per_m": 0.2, "outer_atoms_move_out_from_slab_middle_A": [{"S": -0.12}, {"Hg": {"least": -1.08, "greatest": 0.31}}]}, "ground_state": {"method": "r²SCAN", "program": "dft", "energy_above_hull_meV_per_atom": 2, "magnetic_order": "none"}, "notes_on_the_results": {"notes": ["Relaxing forms new Ag–Hg bonds of 2.84 Å, and doubles the face's cell.", "It moves Hg atoms by up to 1.9 Å, so the values are of a face that has rearranged, and may no longer end as it was cut.", "Another cut of this face gives 0.38 J/m², as the mean of its two sides."]}, "run_times": {"this_property": ["The learned potential PET-OMat, first guess at the structure, which DFT may not use (8 atoms): 11 s on 4 vCPUs (AMD EPYC).", "The learned potential PET-OMat, screening and relaxations of candidate slabs, 3 runs (at most 112 atoms): from 70 s (1 face) to 5.3 min (14 faces) on 16 vCPUs (AMD EPYC), summing to 7.7 min.", "r²SCAN relaxation in a fixed cell, 5 runs (cell with vacuum): from 77 s (48 atoms, 25 k-points, 7 steps) to 3.8 min (64 atoms, 16 k-points, 7 steps) on 16 vCPUs (AMD EPYC), summing to 12 min.", "r²SCAN single point, 10 runs: from 38 s (8 atoms, 1,260 k-points) to 7.0 min (48 atoms, 48 k-points, cell with vacuum) on 16 vCPUs, summing to 21 min.", "r²SCAN single point with band energies, 3 runs (cell with vacuum): from 2.5 min (32 atoms, 60 k-points, bands at 22 k-points) to 4.5 min (48 atoms, 49 k-points, bands at 20 k-points) on 16 vCPUs, summing to 10 min.", "Together these used 14 vCPU-hours.", "These runs were for 5 cuts of its faces together."]}}